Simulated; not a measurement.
{"material": "amorphous SiO₂/largely crystalline HfO₂ with an oxide layer of La", "family": "dipole layers between amorphous silica and largely crystalline hafnia", "design": {"dopant": "La", "codopant": null, "share": 50}, "added_cations_1e14_per_cm2": {"La": 7.26}, "method": "Learned potentials made this structure. NEP89 quenched the two films, and PET-MAD relaxed them, and then, with every mass set to 25 u, melted the middle of the stack at 5000 K, held it at 3200 K for 4.5 ps, cooled it to 1400 K in 9 ps and then to 100 K, and relaxed it. r²SCAN at 500 eV (PAW, Γ point, dipole correction) then relaxed it for up to 12 steps, towards 0.12 eV/Å. Atoms tagged 0 stayed where the potentials put them, and those tagged 2 moved as one body. The undoped stacks' and crystalline oxides' values were calculated beforehand in the DFT code, with the same PAW files. A threshold shift is the vacuum step of a blank, which is the same stack with a layer of HfO₂, less this stack's.", "check_against_measurements": "This method missed its check: for six elements, differences between mean shifts were 0.32 V off, where 0.25 was allowed and predicting no change gives 0.44. That supports a large change's direction, and not its size. The other quantities are unchecked.", "limits": "There is no silicon channel, gate metal or fixed charge, and the layer was put at the interface by hand. The potentials have no explicit long-range electrostatics. PET-MAD's energies favour large dipoles more than r²SCAN's do, so it probably exaggerates differences between layers. The slab's free faces can set its gap. The melt's height is fixed by an assumed volume for each oxide, which the added thickness mostly repeats.", "note": "This is one small glass. Its step scatters from glass to glass by 0.6 to 1.2 V, depending on the layer, so only the mean of many is a prediction. A state's shares are as the DFT code divides it among the atoms, and another division would give other shares.", "zero_of_the_shifts": "The blank only adds HfO₂ to HfO₂, which should shift nothing, yet its vacuum step lies 0.26 ± 0.05 V from that of the stack with no layer, for an unknown cause. So the zero of these shifts is unsure by about that much, and those from the blank were mostly more negative than the measured ones.", "threshold_shift_of_all_cells_V": {"mean": -0.573, "standard_error": 0.06, "cells": 127, "mean_from_the_stack_with_no_layer": -0.309}, "r2SCAN": {"vacuum_step_hafnia_less_silica_eV": -2.022, "slab_gap_eV": 3.959, "highest_filled_state_shares": {"O": 0.95, "Si": 0.03, "Hf": 0.0, "La": 0.02}, "lowest_empty_state_shares": {"O": 0.4, "Si": 0.0, "Hf": 0.44, "La": 0.16}, "threshold_shift_V": 0.161, "largest_force_left_eV_per_angstrom": 0.108, "dopants": {"La": {"effective_coordination_number": 5.22, "oxygen_bond_angstrom": 2.435, "share_of_its_oxygens_on_Si": 0.45, "share_of_its_oxygens_on_Hf": 0.68}}, "Si_O_Si_bridges": 40, "oxygens_on_one_Si": 16, "O_O_bonds": 0}, "structure_from_the_learned_potentials": {"cell_angstrom": [10.5, 10.5, 29.0], "elements": "O O O O Si O Si O O O O O Si O O Si Si Si O Si Si O O O Si O Si O O Si O O O Si O O O O O Si Si O O Si O O O O O Si Si O O O O O O Si Si O Si O O O Si Si O O Si O O Si O Hf Hf O O O O O O O O O O O O Hf O O Hf Hf O O O Hf Hf O O Hf O Hf Hf O Hf Hf Hf Hf O O Hf O Hf O O O O O O O O O O Hf O O O O Hf Hf Hf Hf O O O O Hf O Hf O O Hf O O La O O O La O La La O La O O O O O La O La La O", "tags": "01001111001000010100011011110001001000001110110010001011111100011010110121211222221112211222122211121112112111222212111121112122211212222221211111111111111111111111", "positions_angstrom": [[7.958, 3.794, 7.38], [6.13, 8.606, 9.775], [5.118, 6.359, 5.079], [9.864, 5.05, 5.829], [2.904, 9.714, 9.262], [0.855, 2.789, 9.582], [3.334, 4.53, 10.704], [4.572, 10.253, 11.454], [9.252, 0.925, 7.531], [0.346, 1.408, 5.398], [4.88, 4.232, 11.219], [6.62, 9.999, 7.393], [1.799, 3.466, 8.342], [5.679, 4.941, 7.168], [5.818, 0.955, 5.22], [1.858, 7.322, 10.848], [1.825, 1.175, 6.075], [5.681, 9.128, 11.244], [1.164, 7.209, 6.286], [4.845, 2.131, 5.771], [5.746, 4.946, 5.536], [6.551, 3.592, 9.445], [6.556, 1.981, 11.559], [1.703, 10.051, 6.081], [1.01, 1.318, 10.306], [5.215, 6.332, 14.34], [8.587, 4.252, 13.165], [7.526, 4.302, 11.907], [5.318, 7.782, 7.409], [0.31, 5.913, 6.86], [3.46, 8.271, 5.734], [1.165, 1.149, 11.93], [8.858, 8.914, 8.56], [5.643, 9.071, 8.342], [2.727, 8.712, 10.565], [2.117, 8.838, 8.16], [7.311, 4.863, 5.071], [4.976, 3.59, 5.019], [1.847, 2.175, 7.363], [2.095, 8.552, 6.561], [9.523, 7.511, 9.177], [0.72, 9.808, 14.008], [7.878, 0.632, 9.797], [9.296, 1.217, 5.901], [8.586, 7.085, 10.406], [3.14, 3.871, 9.192], [4.357, 10.012, 8.66], [9.771, 6.56, 7.886], [7.068, 9.746, 11.853], [6.4, 3.652, 7.852], [5.002, 7.804, 5.809], [8.697, 2.614, 5.325], [0.5, 7.537, 9.961], [8.28, 0.032, 5.352], [10.384, 0.245, 9.788], [8.905, 0.768, 12.351], [2.859, 6.108, 10.47], [9.064, 0.028, 8.863], [7.613, 0.742, 11.405], [1.458, 7.488, 12.412], [6.719, 10.214, 5.756], [3.318, 1.574, 5.498], [5.481, 2.404, 7.281], [9.757, 6.205, 17.846], [0.549, 5.399, 17.225], [8.514, 4.124, 5.883], [2.377, 0.653, 9.704], [6.064, 8.851, 5.131], [6.353, 3.535, 11.046], [5.262, 7.757, 12.027], [1.253, 4.799, 7.593], [5.692, 7.664, 13.594], [6.144, 2.448, 22.157], [6.236, 7.828, 18.672], [7.609, 2.446, 23.55], [0.826, 5.956, 15.716], [4.56, 6.074, 18.554], [0.891, 5.948, 22.16], [0.892, 9.453, 22.157], [0.894, 2.451, 22.167], [8.867, 9.461, 21.959], [3.656, 7.702, 23.916], [3.231, 8.307, 16.084], [9.149, 0.848, 15.39], [0.063, 3.841, 17.272], [6.462, 4.194, 23.979], [3.619, 9.462, 21.96], [8.637, 9.983, 16.881], [4.272, 2.98, 18.048], [3.654, 4.2, 23.927], [5.032, 7.696, 22.45], [7.614, 5.945, 23.549], [5.074, 7.874, 20.37], [1.217, 7.701, 23.969], [8.87, 2.449, 21.968], [5.026, 0.698, 22.449], [2.692, 2.302, 16.336], [2.296, 0.268, 19.827], [7.8, 4.015, 14.575], [10.276, 0.701, 22.452], [2.335, 8.029, 19.758], [3.827, 9.5, 19.894], [0.689, 9.453, 19.692], [6.467, 7.696, 23.975], [3.01, 5.881, 19.812], [4.895, 9.59, 16.152], [7.614, 9.45, 23.546], [3.339, 2.45, 19.764], [10.186, 0.731, 20.259], [0.115, 9.536, 17.824], [2.364, 5.948, 23.546], [6.141, 9.448, 22.16], [2.362, 2.45, 23.554], [8.901, 4.2, 23.923], [4.725, 4.12, 20.366], [1.21, 0.698, 23.978], [2.384, 4.019, 11.886], [2.184, 4.05, 20.037], [9.048, 1.422, 18.012], [1.889, 5.802, 18.062], [8.901, 0.698, 23.924], [7.25, 6.042, 19.199], [7.085, 2.804, 18.83], [5.852, 4.31, 18.671], [6.458, 0.698, 23.975], [9.908, 4.171, 20.093], [3.652, 0.701, 23.923], [1.213, 4.202, 23.981], [10.279, 7.701, 22.447], [10.478, 2.555, 18.857], [9.166, 6.012, 19.769], [10.278, 4.198, 22.455], [4.841, 9.342, 18.206], [8.868, 5.951, 21.963], [8.906, 7.702, 23.916], [3.621, 5.946, 21.963], [2.363, 9.453, 23.544], [3.619, 2.453, 21.968], [5.026, 4.195, 22.454], [6.723, 0.147, 16.455], [6.143, 5.944, 22.164], [10.322, 1.134, 13.738], [10.149, 7.703, 20.31], [7.697, 9.232, 18.714], [9.192, 7.882, 12.368], [9.037, 8.371, 15.856], [6.092, 7.667, 16.692], [9.815, 3.169, 13.174], [7.747, 6.28, 15.586], [5.026, 9.046, 14.198], [1.318, 4.378, 13.759], [0.947, 8.403, 15.878], [3.814, 0.753, 15.852], [7.58, 0.889, 19.98], [1.32, 2.1, 14.865], [3.078, 4.014, 15.491], [7.315, 7.645, 13.72], [4.937, 0.781, 20.312], [9.353, 5.702, 13.32], [3.998, 6.018, 16.235], [1.806, 2.081, 18.197], [7.444, 2.46, 16.289], [2.813, 9.822, 12.762], [6.283, 4.644, 16.748]]}, "structure_after_r2SCAN": {"cell_angstrom": [10.5, 10.5, 29.0], "elements": "O O O O Si O Si O O O O O Si O O Si Si Si O Si Si O O O Si O Si O O Si O O O Si O O O O O Si Si O O Si O O O O O Si Si O O O O O O Si Si O Si O O O Si Si O O Si O O Si O Hf Hf O O O O O O O O O O O O Hf O O Hf Hf O O O Hf Hf O O Hf O Hf Hf O Hf Hf Hf Hf O O Hf O Hf O O O O O O O O O O Hf O O O O Hf Hf Hf Hf O O O O Hf O Hf O O Hf O O La O O O La O La La O La O O O O O La O La La O", "tags": "01001111001000010100011011110001001000001110110010001011111100011010110121211222221112211222122211121112112111222212111121112122211212222221211111111111111111111111", "positions_angstrom": [[7.958, 3.794, 7.38], [6.126, 8.641, 9.782], [5.118, 6.359, 5.079], [9.864, 5.05, 5.829], [2.889, 9.731, 9.271], [0.81, 2.812, 9.546], [3.266, 4.59, 10.672], [4.455, 10.362, 11.348], [9.252, 0.925, 7.531], [0.346, 1.408, 5.398], [4.792, 4.294, 11.209], [6.62, 9.999, 7.393], [1.799, 3.466, 8.342], [5.679, 4.941, 7.168], [5.818, 0.955, 5.22], [1.82, 7.344, 10.845], [1.825, 1.175, 6.075], [5.583, 9.248, 11.185], [1.164, 7.209, 6.286], [4.845, 2.131, 5.771], [5.746, 4.946, 5.536], [6.503, 3.632, 9.436], [6.466, 2.063, 11.532], [1.703, 10.051, 6.081], [0.961, 1.346, 10.269], [5.172, 6.567, 14.283], [8.443, 4.446, 13.081], [7.384, 4.426, 11.852], [5.318, 7.782, 7.409], [0.31, 5.913, 6.86], [3.46, 8.271, 5.734], [1.114, 1.243, 11.894], [8.858, 8.914, 8.56], [5.643, 9.071, 8.342], [2.642, 8.768, 10.603], [2.117, 8.838, 8.16], [7.311, 4.863, 5.071], [4.976, 3.59, 5.019], [1.847, 2.175, 7.363], [2.095, 8.552, 6.561], [9.501, 7.508, 9.167], [0.513, 9.934, 13.88], [7.802, 0.665, 9.727], [9.296, 1.217, 5.901], [8.543, 7.105, 10.378], [3.129, 3.875, 9.186], [4.357, 10.012, 8.66], [9.771, 6.56, 7.886], [6.946, 9.88, 11.822], [6.4, 3.652, 7.852], [5.002, 7.804, 5.809], [8.697, 2.614, 5.325], [0.457, 7.579, 9.971], [8.28, 0.032, 5.352], [10.321, 0.26, 9.81], [8.835, 0.874, 12.223], [2.834, 6.168, 10.387], [9.024, 0.033, 8.852], [7.52, 0.836, 11.325], [1.4, 7.364, 12.41], [6.719, 10.214, 5.756], [3.318, 1.574, 5.498], [5.481, 2.404, 7.281], [9.261, 6.461, 17.69], [0.088, 5.7, 17.069], [8.514, 4.124, 5.883], [2.316, 0.671, 9.652], [6.064, 8.851, 5.131], [6.253, 3.611, 11.017], [5.124, 7.901, 11.98], [1.253, 4.799, 7.593], [5.642, 7.886, 13.511], [5.571, 2.756, 21.978], [5.813, 8.157, 18.542], [7.036, 2.753, 23.37], [0.327, 6.255, 15.564], [4.1, 6.364, 18.351], [0.318, 6.256, 21.981], [0.318, 9.76, 21.978], [0.321, 2.759, 21.988], [8.294, 9.769, 21.78], [3.082, 8.009, 23.737], [2.961, 8.653, 15.698], [8.916, 1.076, 15.258], [-0.375, 4.138, 17.148], [5.888, 4.501, 23.8], [3.045, 9.77, 21.781], [8.34, 10.282, 16.739], [3.892, 3.237, 17.873], [3.08, 4.508, 23.747], [4.458, 8.004, 22.271], [7.04, 6.253, 23.369], [4.562, 8.168, 20.199], [0.643, 8.008, 23.79], [8.296, 2.757, 21.788], [4.452, 1.006, 22.27], [2.458, 2.599, 16.164], [1.812, 0.569, 19.665], [7.667, 4.313, 14.511], [9.702, 1.009, 22.272], [1.847, 8.332, 19.576], [3.335, 9.782, 19.699], [0.215, 9.747, 19.579], [5.893, 8.004, 23.796], [2.552, 6.121, 19.602], [4.657, 9.918, 15.987], [7.041, 9.757, 23.367], [2.893, 2.696, 19.553], [9.694, 1.024, 20.117], [-0.271, 9.858, 17.703], [1.79, 6.256, 23.367], [5.568, 9.755, 21.981], [1.789, 2.757, 23.375], [8.328, 4.508, 23.744], [4.162, 4.464, 20.17], [0.636, 1.006, 23.799], [2.278, 4.102, 11.824], [1.648, 4.268, 19.756], [8.691, 1.774, 17.875], [1.411, 6.158, 17.894], [8.327, 1.005, 23.745], [6.766, 6.344, 19.073], [6.676, 3.154, 18.722], [5.411, 4.617, 18.504], [5.885, 1.006, 23.796], [9.429, 4.484, 19.958], [3.078, 1.009, 23.743], [0.64, 4.51, 23.802], [9.705, 8.009, 22.268], [10.149, 2.888, 18.725], [8.674, 6.303, 19.615], [9.704, 4.505, 22.276], [4.382, 9.631, 18.018], [8.295, 6.259, 21.784], [8.332, 8.01, 23.737], [3.048, 6.254, 21.784], [1.789, 9.76, 23.365], [3.045, 2.761, 21.789], [4.452, 4.502, 22.275], [6.422, 0.494, 16.371], [5.569, 6.252, 21.985], [10.167, 1.31, 13.645], [9.631, 8.004, 20.146], [7.275, 9.533, 18.598], [9.175, 8.038, 12.273], [8.745, 8.663, 15.762], [5.772, 7.975, 16.584], [9.626, 3.322, 13.08], [7.529, 6.545, 15.538], [5.022, 9.296, 14.097], [1.061, 4.691, 13.569], [0.657, 8.667, 15.815], [3.601, 1.07, 15.598], [7.146, 1.212, 19.778], [1.094, 2.327, 14.748], [2.716, 4.37, 15.367], [7.256, 7.832, 13.602], [4.407, 1.086, 20.134], [9.263, 5.858, 13.149], [3.734, 6.352, 15.996], [1.434, 2.337, 17.949], [7.185, 2.778, 16.178], [2.751, 10.014, 12.785], [5.921, 4.914, 16.618]]}, "run_times": ["melt and quench of 2 cells with the learned potential PET-MAD, 64 runs (164 atoms): 2,375 to 5,383 s each on 4 vCPUs (AMD EPYC, Intel Xeon).", "r²SCAN relaxation, 128 runs (164 atoms): 133 to 978 s each on 16 vCPUs (AMD EPYC, Intel Xeon).", "HSE06 single point, 4 runs (164 atoms): 462 to 799 s each on 16 vCPUs (AMD EPYC, Intel Xeon)."]}